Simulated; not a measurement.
{"formula": "AgMgAlF6", "space_group": "P-31c", "property": "effective masses", "method": {"name": "r²SCAN without spin–orbit coupling or phonons, as the bare bands' conductivity masses, averaged over each edge's carriers at 300 K", "program": "The DFT code and BoltzTraP2 26.3.1", "known_error": "We have no test on bands as narrow as its holes', whose masses depend strongly on the functional, and whose real carriers often hop as small polarons, while in our tests the electrons' masses of 12 semiconductors were 8% off HSE06's."}, "notes": ["A carrier's mass is the harmonic mean over directions.", "The distance to the next band is the least at one k-point, among the states within 0.1 eV of the edge.", "Spin–orbit coupling splits a degenerate valence top, and can make the holes' density-of-states mass lighter.", "The remaining notes are on the crystal's structure and ground state.", "r²SCAN puts Cu's and Ag's filled d levels too high, so such a compound's gap is typically 1 to 2 eV too narrow, and can close."], "values": {"electron_mass_mₑ": 0.61, "electron_masses_by_direction_mₑ": {"in the ab plane": 0.62, "along c": 0.58}, "electron_density_of_states_mass_mₑ": 0.6, "effective_density_of_conduction_states_at_300_K_per_cm3": 1.2e+19, "conduction_bottom_at": "Γ", "distance_to_the_next_conduction_band_eV": 1.09, "hole_mass_mₑ": 6.1, "hole_masses_by_direction_mₑ": {"in the ab plane": 8.1, "along c": 4.2}, "hole_density_of_states_mass_mₑ": 25, "effective_density_of_valence_states_at_300_K_per_cm3": 3.1e+21, "valence_top_at": "Γ", "distance_to_the_next_valence_band_eV": 0.0}, "structure": {"cell": {"a": 5.102, "c": 10.316}, "sites": [["Ag", "2b", 0, 0, 0], ["Mg", "2c", "1/3", "2/3", 0.25], ["Al", "2d", "2/3", "1/3", 0.25], ["F", "12i", 0.0253, 0.3874, 0.6517]], "relaxed_in": "r²SCAN", "starting_structure": "a calculated one from the Alexandria database"}, "ground_state": {"method": "r²SCAN", "program": "dft", "energy_above_hull_meV_per_atom": 39, "magnetic_order": "none"}, "notes_on_the_results": {"notes": ["Two bands meet at the valence top."]}, "run_times": {"this_property": ["r²SCAN single point with band energies (18 atoms, 48 k-points, bands at 35 k-points): 11 s on 4 vCPUs (AMD EPYC).", "r²SCAN single point with band energies, 4 runs (18 atoms, 48 k-points): from 13 s to 21 s (both of those: bands at 320 k-points) on 16 vCPUs (AMD EPYC), summing to 63 s.", "BoltzTraP2, band interpolation and Boltzmann transport (18 atoms, 5 bands, 474 irreducible k-points): 5 s on 4 vCPUs (Intel Xeon).", "Together these used 18 vCPU-minutes."]}}